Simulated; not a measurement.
{"formula": "MoNi", "space_group": "P2_1/m", "property": "orbital make-up of the electronic states", "method": {"name": "r²SCAN, with Löwdin's projections of the states", "program": "our DFT code", "known_error": "In our tests on 61 crystals, our DFT code and VASP agreed within 0.05 eV on a centre and 1 point on a share nine times in ten, but another choice of orbitals often changes a share by 10 to 60% of itself, and typically moves a centre by 0.1 eV, or by 0.3 for an early metal's d and 0.7 for a metal's p."}, "notes": ["Our DFT code projects the states on free atoms' orbitals, made orthogonal by Löwdin's method, and our own script averages over energy, so counts and shares are approximate.", "A shell's centre is the mean energy of the middle 80% of its filled states, over all its element's atoms, and its marks are the means around their 10% and 90% points. Its count includes its share of the bonds, so a formally empty shell has one too.", "Energies are from the Fermi level, and states are counted down to −12 eV, or −17 for Mo 4d. A shell may have gaps between its marks, so its centre is a mean and needn't be a level. Weight in a distant band can pull a mark far out, and the centre too.", "Densities of states are of both spins, and are converged to about 5%, except beside narrow peaks and in dips. Those at the Fermi level are averaged over about 0.1 eV, so beside a steep edge they take in its tail.", "The rest of the states lies in shells that aren't named, such as most elements' outer s, or in no orbital, as between the atoms. Most metals' empty p shells aren't projected on, so their neighbours' counts and shares take in part of that weight."], "values": {"filled_shells": {"Mo 4d": {"electrons_per_atom": 5.3, "centre_eV": -2.83, "lower_mark_eV": -5.0, "upper_mark_eV": -0.6}, "Ni 3d": {"electrons_per_atom": 8.8, "centre_eV": -2.24, "lower_mark_eV": -4.0, "upper_mark_eV": -0.8}}, "states_at_the_fermi_level_per_eV_per_atom": 0.89, "mean_states_per_eV_per_atom_in_ranges_from_the_fermi_level": {"−1.5 to 0 eV": 1.34, "−0.3 to 0 eV": 0.95, "0 to 0.3 eV": 0.71, "0 to 1.5 eV": 0.65}, "shares_at_the_fermi_level_percent": {"Ni 3d": 47, "Mo 4d": 45, "the rest": 7}, "states_at_the_fermi_level_per_eV_per_atom_of_its_element": {"Mo 4d": 0.8, "Ni 3d": 0.84}}, "structure": {"cell": {"a": 2.586, "b": 4.212, "c": 4.749, "beta": 95.05}, "sites": [["Mo", "2e", 0.0826, 0.25, 0.3337], ["Ni", "2e", 0.4979, 0.25, 0.857]], "relaxed_in": "r²SCAN", "starting_structure": "a calculated one, made by putting other elements into a structure from the Materials Project or the Crystallography Open Database and relaxing it with the learned potential PET-OMat"}, "ground_state": {"method": "r²SCAN", "program": "our DFT code", "energy_above_hull_meV_per_atom": 41, "magnetic_order": "none"}, "notes_on_the_results": {"notes": ["Within 1.5 eV of the Fermi level the density of states, per eV and atom and averaged over about 0.1 eV, is highest (1.90) at −1.35 eV. Within 1.5 eV of the Fermi level it is lowest (0.49) at +0.40 eV."]}, "run_times": {"this_property": ["Our DFT code, r²SCAN single point with density of states (4 atoms, 1,008 k-points, 5,600-point k-mesh for the density of states): 18 s on 16 vCPUs (AMD EPYC)."]}}